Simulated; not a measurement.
{"property": "capture of carriers at a defect's level", "host": "monoclinic HfO₂", "formula": "HfO2", "space_group": "P2_1/c", "defect": "La on a site of Hf next to Zr on a site of Hf", "symbol": "La_Hf–Zr_Hf", "level": "(0/-1)", "series": ["Capture at the levels of La_Hf–Zr_Hf in monoclinic HfO₂", "Capture at the (0/-1) level of La_Hf in monoclinic HfO₂, alone and with a neighbouring defect", "Capture at the (0/-1) level of Zr_Hf in monoclinic HfO₂, alone and with a neighbouring defect"], "method": "Every value is calculated by DFT, and not measured, in our plane-wave PAW DFT code. Each is under its method's name: the screened hybrid HSE06; DD-r²SCAN, which is r²SCAN with a share of 1/ε∞ = 0.22 of unscreened exact exchange; the middle-range hybrid HISS; or plain r²SCAN, whose gap is too narrow. The cell has 144 sites, on r²SCAN's lattice, with one mean-value k-point and smooth cutoffs centred on 510 eV (HSE06 and HISS) and 540 eV (DD-r²SCAN and r²SCAN). Each charge's start came from a search of many sites, shapes and spins in r²SCAN and HSE06, on an earlier build. HSE06 relaxed those starts. To find two states that a downhill path joins, one charge's structure is then given the other charge and relaxed. Each method relaxed both states at those spins, and followed each along the line through the minima, with closed shells kept unpolarised. Lower electronic states were searched for at both minima's structures, and not at the other points. The points take a looser SCF tolerance than the default, which moved a test's energy by under 0.2 meV. Where the carrier leaves its orbital on the defect, the difference of the two curves is extended as a straight line. Levels have Kumagai and Oba's correction (Phys. Rev. B 89, 195205), and count from that method's own band edges. The ions beyond the cell are added, as a second vibration that a point charge displaces, to the relaxation energies, Huang–Rhys factors, light, barriers and cross-sections. Cross-sections follow Alkauskas, Yan and Van de Walle (Phys. Rev. B 90, 075202), on each method's anharmonic curves. All take HSE06's electron–phonon coupling with the bands within 26 meV of the edge, uncorrected for the cell's charge, and a point charge's Sommerfeld factor at HSE06's harmonic mean mass. That analysis is by our own code. There is no spin–orbit coupling, dispersion term, vibrational entropy or narrowing of the gap by vibrations.", "lab_check": {"result": "This kind missed most of the marks that were set before it was compared with measurements. Only its levels passed. The figures are HSE06's, mostly for Si, Ge and GaN, and no gate oxide or silicon nitride was checked.", "levels": "Passed in HSE06 and DD-r²SCAN, and missed in the other two. 55 of 57 were found, and missed by 0.13 eV on average (10% of the gap), and by up to 0.67. DD-r²SCAN's missed by 0.13, HISS's by 0.18 and r²SCAN's by 0.28. Differences within a host missed by 0.14 eV, which is 90% of their mean size, though those over 0.2 eV had the right sign in 93% of pairs. The only three in oxides (Ga₂O₃ and ZnO) were all about 0.4 eV too shallow (34 to 71% of their depth). HSE06's gaps of GaN and AlN are 8% too narrow, and the other hybrids' 5 to 16% too wide. Oxides' gaps may be further off.", "relaxation_energies": "Missed. 20 were too large by 0.17 eV on average (53% of the measured mean), as an offset and not a factor, and the other hybrids' were larger still. In GaN about 0.07 eV of that comes from how the measured ones are defined. Changes within a host were good to 28%, and those over 0.1 eV had the right sign in 96% of pairs. Ten phonon energies were 37% too low, largely as they leave out the ions beyond the cell.", "light": "Missed. All 16 energies were too low, by 0.45 eV on average (17%; DD-r²SCAN's missed by 12% and HISS's by 11%) and by up to 1.3 in ZnO, though changes over 0.2 eV within a host all had the right sign. Ten widths in GaN were within 11% on average, but their order was unreliable.", "cross_sections": "Missed badly. 30 of 44 got a value. The 16 that release under three times their relaxation energy were off by a median factor of 10, and by up to 10⁵. The other 14 were off by a median factor of about 6,000, and by up to 10¹⁰ or more, nearly all too low, as were all 7 at attractive centres.", "barriers": "Missed. The cross-sections' own had a value for only 11, which missed by 0.02 eV on average, or as much as their size. Of the 16 classical barriers on the curves, 8 were under 0.1 eV, and the rest were 0.12 to 2.3 eV. So a high barrier or a small cross-section here doesn't show that the real capture is slow."}, "known_error": "A random sample, of 69 levels of 25 defects, was repeated in HSE06 in a cell about twice as large, at one k-point. In gaps over 2 eV the levels moved by 0.3% of the gap on average, the relaxation energies by 1.5% of their mean and the barriers by 5% of theirs. In narrower gaps those were 1.3%, 7% and 27%, the last mostly in a few cases. Cross-sections typically moved under twofold, but at worst by over 10⁵ (in Ge). By the later, fuller set of those repeats, about one in nine distances between the minima, and one in seven Huang–Rhys factors, moved by 10% or more. Searching 26 crossings in all coordinates changed their barriers by about 20% of their mean, and lowered 5 by over 0.1 eV. In a small cell, VASP's HSE06 repeated 172 sums of the two relaxation energies to 0.3% of their mean in the wider gaps, and to 0.5% in the narrower. In one more it ended in another electronic state, and was 55% higher. A barrier that rests on an extended curve is rough. Searching 61 defects again, with three times the random moves, found a lower state at 7 of their 183 stable charges (4%).", "definitions": "Q is the mass-weighted distance along the straight line from the higher charge's minimum (x = 0) to the lower's (x = 1). A charge's relaxation energy is its energy at the other's structure above its own minimum. Its phonon energy is from the cell's curvature along Q about that minimum, and its Huang–Rhys factor counts the phonons in its relaxation. A barrier on the curves is the least classical energy at which the two states meet, with the carrier at its band's edge. Tunnelling or a crossing off the line can make a real activation energy far lower, and a repulsive centre's field adds to it. Marcus's is (released − λ)²/4λ, for the mean relaxation energy λ, where the two are within twofold. A capture is inverted if it releases more than the final charge's relaxation energy. Light's energies are vertical ones, between the level and that band's edge. They're given where they lie in the gap and both charges keep the carrier on the defect, and don't show that it glows. A width is at half height, for a Gaussian. It takes one vibration along the line for all those in the cell, and so is narrower than they would give wherever soft and stiff ones both take part. A cross-section is for direct capture by many phonons alone, into one final structure, and is the coefficient over √(3kT/m), with the density-of-states mass. It leaves out capture through excited or hydrogen-like states, other vibrations, Auger capture and light, so a real one can be far larger. The carrier is taken to be in its band, though many oxides trap holes by themselves. A host's atom between the sites, with an empty site beside it, has sometimes just swung aside by about 1 Å, with its bonds whole. A small v is a vacancy.", "notes_with_values_in_HSE06_unless_they_name_another_method": ["In this host HSE06 traps a hole with no defect, about 0.11 eV from its band's edge. So a defect binds one only by as much as its level is deeper than that."], "band_gap_eV": {"HSE06": 5.72, "DD-r²SCAN": 6.58, "HISS": 6.58, "r²SCAN": 4.59}, "level_above_valence_band_eV": {"HSE06": 0.76, "DD-r²SCAN": 1.2, "HISS": 1.19, "r²SCAN": 0.16}, "distance_between_the_minima_u½Å": {"HSE06": 3.57, "DD-r²SCAN": 3.67, "HISS": 3.61, "r²SCAN": 3.2}, "longest_move_of_an_atom_Å": {"HSE06": 0.24, "DD-r²SCAN": 0.25, "HISS": 0.25, "r²SCAN": 0.19}, "part_of_each_relaxation_energy_from_ions_beyond_the_cell_eV": 0.28, "states": [{"charge": 0, "net_spin_μB": 1, "structure_in_HSE06": "One Zr lies on a 7-fold site of Hf, with 7 O at 1.97 to 2.27 Å. One La lies on a 7-fold site of Hf, with 7 O at 2.24 to 2.44 Å. Those two atoms are 3.95 Å apart.", "relaxation_is_a_rough_one_from_an_extended_curve_in": "HSE06, DD-r²SCAN and r²SCAN", "relaxation_energy_eV": {"HSE06": 1.08, "DD-r²SCAN": 1.21, "HISS": 1.29, "r²SCAN": 0.69}, "phonon_energy_meV": {"HSE06": 26, "DD-r²SCAN": 26, "HISS": 28, "r²SCAN": 21}, "Huang_Rhys_factor": {"HSE06": 34.0, "DD-r²SCAN": 39.0, "HISS": 39.0, "r²SCAN": 23.0}}, {"charge": -1, "net_spin_μB": 0, "structure_in_HSE06": "One Zr lies on a 7-fold site of Hf, with 7 O at 1.97 to 2.26 Å. One La lies on a 7-fold site of Hf, with 7 O at 2.24 to 2.44 Å. Those two atoms are 3.97 Å apart.", "relaxation_energy_eV": {"HSE06": 1.55, "DD-r²SCAN": 1.63, "HISS": 1.73, "r²SCAN": 1.19}, "phonon_energy_meV": {"HSE06": 28, "DD-r²SCAN": 28, "HISS": 30, "r²SCAN": 27}, "Huang_Rhys_factor": {"HSE06": 48.0, "DD-r²SCAN": 51.0, "HISS": 52.0, "r²SCAN": 37.0}}], "electron_capture": {"reaction": "La_Hf–Zr_Hf(0) + e⁻ → La_Hf–Zr_Hf(-1)", "centre": "neutral", "energy_released_eV": {"HSE06": 4.96, "DD-r²SCAN": 5.38, "HISS": 5.39, "r²SCAN": 4.43}, "barrier_on_the_curves_eV": {"HSE06": 1.42, "DD-r²SCAN": 1.68, "HISS": 1.51, "r²SCAN": 1.38}, "Marcus's_barrier_eV": {"HSE06": "over 2.5", "DD-r²SCAN": "over 2.5", "HISS": 2.5, "r²SCAN": "over 2.5"}, "emitted_light_eV": {"HSE06": 3.41, "DD-r²SCAN": 3.75, "HISS": 3.66, "r²SCAN": 3.24}, "its_width_at_0_K_eV": {"HSE06": 0.61, "DD-r²SCAN": 0.62, "HISS": 0.64, "r²SCAN": 0.56}, "doubts_on_the_cross_section": "In HSE06 the capture releases over three times its relaxation energy, where one vibration gives far too little, and other routes usually take over.", "direct_multiphonon_cross_section_at_300_K_cm²": {"HSE06": "under 1e-24", "DD-r²SCAN": "under 1e-24", "HISS": "under 1e-24", "r²SCAN": "under 1e-24"}, "in_HSE06": {"coupling_eV_per_u½Å": 0.021, "coupling_taken_at": "La_Hf–Zr_Hf(0)", "Sommerfeld_factor_at_300_K": 1.0}}, "hole_capture": {"reaction": "La_Hf–Zr_Hf(-1) + h⁺ → La_Hf–Zr_Hf(0)", "centre": "attractive", "energy_released_eV": {"HSE06": 0.76, "DD-r²SCAN": 1.2, "HISS": 1.19, "r²SCAN": 0.16}, "barrier_rests_on_an_extended_curve_in": "HSE06, DD-r²SCAN and r²SCAN", "barrier_on_the_curves_eV": {"HSE06": 0.03, "DD-r²SCAN": 0.0, "HISS": 0.0, "r²SCAN": 0.12}, "Marcus's_barrier_eV": {"HSE06": 0.06, "DD-r²SCAN": 0.01, "HISS": 0.02, "r²SCAN": 0.16}, "absorbed_light_that_frees_the_carrier_eV": {"HSE06": 2.31, "DD-r²SCAN": 2.83, "HISS": 2.91, "r²SCAN": 1.35}, "doubts_on_the_cross_section": "A value over 1.4e-14 cm² passes what s-wave scattering allows at 300 K, so it only shows that the capture is very fast.", "direct_multiphonon_cross_section_at_300_K_cm²": {"HSE06": 5e-14, "DD-r²SCAN": 1.5e-13, "HISS": 1.3e-13, "r²SCAN": 1.8e-15}, "its_range_among_the_hybrids_in_decades": 0.5, "in_HSE06": {"coupling_eV_per_u½Å": 0.014, "coupling_taken_at": "La_Hf–Zr_Hf(0)", "Sommerfeld_factor_at_300_K": 15.0, "coefficient_at_300_K_cm³_per_s": 3.3e-07, "cross_section_cm²": {"150 K": 8.9e-14, "450 K": 3.5e-14}, "its_activation_energy_near_300_K_eV": -0.02}}, "agreement_between_methods": {"the_level_lies": {"in the gap's lower half": "HSE06, DD-r²SCAN, HISS and r²SCAN"}, "the_lower_barrier_on_the_curves_is": {"the hole's": "HSE06, DD-r²SCAN, HISS and r²SCAN"}, "the_electron's_capture_is": {"inverted": "HSE06, DD-r²SCAN, HISS and r²SCAN"}, "the_hole's_capture_is": {"not inverted": "HSE06, DD-r²SCAN, HISS and r²SCAN"}, "range_of_λ_among_the_hybrids_as_percent_of_its_mean": 14}, "atoms_in_HSE06": {"orbital_that_takes_the_carrier": "By Löwdin's projections at x = 0.5 and one k-point, which can make like atoms differ, it has 40% on O9 (mostly p) and 33% on O13 (mostly p), and 8% on the half of the atoms that is furthest from the defect.", "bonds_and_near_distances_that_change_most_Å_from_0_to_-1": ["O9–O13 2.10 → 2.42", "O15–Hf2 2.098 → 2.219", "O9–La1 2.351 → 2.236", "Hf2–O13 2.456 → 2.343", "Hf3–O13 2.189 → 2.076", "Hf1–O14 2.063 → 2.140", "Hf2–O9 2.039 → 1.969"], "columns": "atom | place at x = 0, in Å from the defect's middle | move to x = 1, in Å | moments at x = 0 and 1, in μB | Bader charges likewise", "nearest_atoms": ["Zr1 | 1.40 1.38 -0.20 | 0.00 -0.02 -0.01 | 0.00 0.00 | 2.71 2.71", "La1 | -1.40 -1.38 0.20 | -0.08 0.03 0.00 | 0.04 0.00 | 2.19 2.17", "O1 | -0.31 0.45 -0.51 | -0.01 0.02 -0.01 | 0.00 0.00 | -1.33 -1.33", "O2 | 0.23 2.90 0.52 | 0.01 0.01 -0.01 | 0.00 0.00 | -1.35 -1.35", "O3 | 2.98 2.47 -1.18 | 0.00 -0.01 0.00 | 0.00 0.00 | -1.40 -1.41", "O4 | 0.68 2.01 -2.15 | 0.00 -0.01 -0.01 | 0.00 0.00 | -1.35 -1.36", "O5 | 2.04 -0.10 1.27 | 0.01 -0.03 -0.02 | 0.00 0.00 | -1.40 -1.41", "O6 | 2.53 2.41 1.46 | 0.00 -0.02 0.00 | 0.00 0.00 | -1.41 -1.41", "O7 | 2.47 -0.23 -1.39 | 0.00 -0.01 0.00 | 0.00 0.00 | -1.41 -1.41", "O8 | -2.30 -2.88 -1.30 | -0.01 -0.01 -0.01 | 0.00 0.00 | -1.40 -1.40", "O9 | 0.69 -2.35 0.63 | -0.23 -0.03 -0.02 | 0.46 0.00 | -1.07 -1.35", "O10 | -0.71 -0.60 2.32 | 0.00 0.01 0.00 | 0.01 0.00 | -1.35 -1.35", "O11 | -2.71 -2.94 1.49 | -0.03 -0.01 0.01 | 0.00 0.00 | -1.40 -1.40", "O12 | -3.14 -0.10 1.31 | -0.05 0.03 0.02 | 0.01 0.00 | -1.40 -1.40", "Hf1 | 0.98 -1.64 2.59 | 0.01 -0.06 -0.12 | 0.00 0.00 | 2.74 2.75", "Hf2 | 1.44 -4.00 -0.30 | -0.01 0.11 0.11 | 0.00 0.00 | 2.76 2.76", "O13 | 2.56 -2.76 1.49 | 0.11 -0.07 -0.01 | 0.42 0.00 | -1.13 -1.40", "O14 | 1.63 -0.19 3.90 | 0.00 -0.02 -0.04 | 0.00 0.00 | -1.40 -1.41", "Hf3 | 3.18 -4.33 2.89 | 0.01 0.04 -0.03 | 0.02 0.00 | 2.76 2.76", "O15 | 2.48 -5.43 -1.42 | 0.00 0.01 0.02 | 0.00 0.00 | -1.41 -1.41"]}, "curves_in_HSE06": {"columns": "x | Q in u½Å | the cell's energy in eV above its own minimum, of La_Hf–Zr_Hf(0) | of La_Hf–Zr_Hf(-1). Brackets mark a point that the curve leaves out, as one charge's electrons are changing their state there or before it, and a dash one that wasn't obtained.", "points": ["-1.42 | -5.07 | 2.620 | (8.003)", "-1.08 | -3.84 | 1.421 | 5.841", "-0.73 | -2.61 | 0.621 | 3.978", "-0.39 | -1.38 | 0.163 | 2.491", "0.00 | 0.00 | 0.000 | 1.266", "0.25 | 0.89 | 0.060 | 0.703", "0.50 | 1.79 | 0.226 | 0.309", "0.75 | 2.68 | 0.465 | 0.076", "1.00 | 3.57 | (0.623) | 0.000", "1.34 | 4.78 | (0.755) | 0.138", "1.71 | 6.09 | (1.200) | 0.599", "2.08 | 7.42 | (1.982) | 1.402", "2.47 | 8.82 | (3.158) | 2.603"]}, "repeats": {"HSE06_in_96_sites_at_one_k_point": {"note": "A relaxation energy is a rough one, from an extended curve.", "level_above_valence_band_eV": 0.83, "distance_u½Å": 3.65, "relaxation_energies_eV": [1.08, 1.55], "barriers_eV": {"electron": 1.36, "hole": 0.02}}, "HSE06_in_288_sites_at_one_k_point": {"note": "A relaxation energy is a rough one, from an extended curve.", "level_above_valence_band_eV": 0.78, "distance_u½Å": 3.69, "relaxation_energies_eV": [1.07, 1.55], "barriers_eV": {"electron": 1.42, "hole": 0.03}, "cross_sections_at_300_K_cm²": {"electron": "under 1e-24", "hole": 3.6e-14}}}, "host_crystal": {"primitive_cell_Å": ["5.1136 0.0000 -0.0068", "0.0000 5.1816 0.0000", "-0.8647 0.0000 5.2237"], "supercell_matrix": [[-1, 2, -1], [1, 2, 1], [2, -1, -1]], "nearest_image_Å": 12.4, "means_over_directions_in_r²SCAN": {"optical_permittivity": 4.55, "static_permittivity": 17.6, "mean_longitudinal_optical_phonon_meV": 83}, "masses_of_one_band_and_valley_in_HSE06": {"electron": {"density_of_states": 1.6, "harmonic_mean": 1.3}, "hole": {"density_of_states": 3.1, "harmonic_mean": 2.7}}}, "run_times": ["HSE06 relaxation and search for lower electronic states in our DFT code, 3 runs (144 atoms): 32 to 35 s each on one H100.", "HSE06 in our DFT code: both charges' relaxations, the points of both curves, and the searches for lower electronic states, 3 runs (96 to 288 atoms): 144 to 892 s each on one H100.", "HSE06 relaxation of the perfect supercell, and band edges in the primitive cell, in our DFT code, 3 runs (96 to 288 atoms): 12 to 42 s each on one H200.", "HSE06 electron–phonon couplings with the band edges in our DFT code, 2 runs (144 to 288 atoms): 108 to 504 s each on one H100.", "DD-r²SCAN in our DFT code: both charges' relaxations, the points of both curves, and the searches for lower electronic states (144 atoms): 381 s on one H100.", "DD-r²SCAN relaxation of the perfect supercell, and band edges in the primitive cell, in our DFT code (144 atoms): 17 s on one H200.", "HISS in our DFT code: both charges' relaxations, the points of both curves, and the searches for lower electronic states (144 atoms): 297 s on one H100.", "HISS relaxation of the perfect supercell, and band edges in the primitive cell, in our DFT code (144 atoms): 49 s on one H200.", "r²SCAN in our DFT code: both charges' relaxations, the points of both curves, and the searches for lower electronic states (144 atoms): 1,401 s on 32 vCPUs (AMD EPYC 9755).", "r²SCAN relaxation of the perfect supercell, and band edges in the primitive cell, in our DFT code (144 atoms): 20 s on 32 vCPUs (AMD EPYC).", "HSE06 search for the two states' crossing in all coordinates, in our DFT code (144 atoms): 1,170 s on one H100."]}